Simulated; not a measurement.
{"formula": "YPdGa", "space_group": "Pnma", "property": "Raman spectrum", "method": {"name": "harmonic modes at Γ, from force constants by perturbation theory in r²SCAN", "program": "The DFT code, with our own scripts for the modes and their symmetries", "known_error": "In our tests on 8 metals, half of 23 measured Raman lines were met within 2.1%, but three were 13 to 15% off."}, "notes": ["The lines' areas aren't calculated.", "The k-points can move a metal's low modes far: in our tests a denser mesh raised one by half in one metal, and made a large imaginary one real in another."], "caution": "Some of these results are doubtful; see the notes after them.", "values": {"lines_allowed_by_symmetry": 18, "strongest_line_cm-1": null, "strongest_line_percent_of_area": null, "strongest_line_efficiency_1e-9_per_cm_per_sr": null, "total_efficiency_1e-9_per_cm_per_sr": null, "lines": [{"frequency_cm-1": 57, "symmetry": "Ag", "kinetic_energy_and_motion": "Pd 49%, Ga 39%"}, {"frequency_cm-1": 84, "symmetry": "B3g", "kinetic_energy_and_motion": "Pd 70%, Ga 30%"}, {"frequency_cm-1": 86, "symmetry": "Ag", "kinetic_energy_and_motion": "Pd 83%, Y 16%"}, {"frequency_cm-1": 88, "symmetry": "B1g", "kinetic_energy_and_motion": "Pd 44%, Ga 35%, Y 21%"}, {"frequency_cm-1": 99, "symmetry": "Ag", "kinetic_energy_and_motion": "Y 53%, Ga 25%, Pd 22%"}, {"frequency_cm-1": 103, "symmetry": "B2g", "kinetic_energy_and_motion": "Pd 79%, Ga 15%"}, {"frequency_cm-1": 112, "symmetry": "Ag", "kinetic_energy_and_motion": "Y 63%, Ga 26%"}, {"frequency_cm-1": 115, "symmetry": "B1g", "kinetic_energy_and_motion": "Y 62%, Pd 38%"}, {"frequency_cm-1": 117, "symmetry": "B2g", "kinetic_energy_and_motion": "Ga 39%, Pd 31%, Y 29%"}, {"frequency_cm-1": 125, "symmetry": "B3g", "kinetic_energy_and_motion": "Y 96%"}, {"frequency_cm-1": 133, "symmetry": "B2g", "kinetic_energy_and_motion": "Pd 53%, Y 35%"}, {"frequency_cm-1": 141, "symmetry": "B2g", "kinetic_energy_and_motion": "Ga 53%, Pd 33%"}, {"frequency_cm-1": 159, "symmetry": "B2g", "kinetic_energy_and_motion": "Y 77%, Ga 22%"}, {"frequency_cm-1": 170, "symmetry": "Ag", "kinetic_energy_and_motion": "Y 53%, Ga 38%"}, {"frequency_cm-1": 191, "symmetry": "Ag", "kinetic_energy_and_motion": "Ga 71%, Pd 26%"}, {"frequency_cm-1": 196, "symmetry": "B3g", "kinetic_energy_and_motion": "Ga 67%, Pd 29%"}, {"frequency_cm-1": 203, "symmetry": "B2g", "kinetic_energy_and_motion": "Ga 58%, Y 39%"}, {"frequency_cm-1": 208, "symmetry": "B1g", "kinetic_energy_and_motion": "Ga 65%, Pd 19%, Y 17%"}], "optical_modes_by_where_symmetry_allows_them": {"Raman": "6Ag + 3B1g + 6B2g + 3B3g", "infrared": "5B1u + 2B2u + 5B3u", "neither Raman nor infrared": "3Au"}}, "structure": {"cell": {"a": 6.986, "b": 4.46, "c": 7.548}, "sites": [["Y", "4c", 0.015, 0.25, 0.2018], ["Pd", "4c", 0.2891, 0.25, 0.9085], ["Ga", "4c", 0.1826, 0.25, 0.5796]], "relaxed_in": "r²SCAN", "starting_structure": "a calculated one from the Materials Project"}, "ground_state": {"method": "r²SCAN", "program": "dft", "energy_above_hull_meV_per_atom": 0, "magnetic_order": "none"}, "notes_on_the_results": {"notes": ["In r²SCAN the crystal has no gap, so any laser would be in resonance.", "A separate calculation of its harmonic spectrum, by frozen waves, found no imaginary mode at its own wavevectors.", "The remaining notes are on the crystal's structure and ground state.", "Learned potentials relaxed some other structures of this formula and put them higher, and DFT didn't calculate them, so one may still be lower."]}, "run_times": {"this_property": ["r²SCAN DFPT Γ-point phonons with their ground state (12 atoms, 400 k-points): 2.9 min on one H100 GPU."]}}